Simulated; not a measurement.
{"formula": "WN2", "space_group": "Fd-3m", "property": "point defect", "of": {"defect": "interstitial Li"}, "method": {"name": "r²SCAN supercell at one k-point, searched from several starting structures in PBEsol, corrected for its size, and set against HSE06's band edges", "program": "VASP 6.6.1, with our DFT code for the band edges and the permittivity, and pydefect 0.10.1 for the correction"}, "notes": ["Charges from +1 to −1 were calculated, in a supercell of 48 atoms whose images lie 12.0 Å apart. There, at one mean-value k-point, away from Γ, VASP relaxed five defect structures with PBEsol, and then, with r²SCAN, the best at each charge that the defect held. A relaxation stops, often at its first step in the second functional, once it is predicted to gain under 4 meV more in the first or 8 meV in the second, and that gain is counted. One that runs out of steps may have up to 50 meV left. The size correction (after Kumagai and Oba) uses a static permittivity of 24.", "Only its likeliest places were calculated, so a lower one may have been missed. Only the nearest neighbours are listed, so longer bonds may be left out."], "caution": "Some of these results are doubtful; see the notes after them.", "values": {"host_band_gap_eV": 1.38, "stable_charges": [1, 0], "transition_levels": [{"charges": "+1/0", "above_valence_band_eV": 1.37, "below_conduction_band_eV": 0.0, "kind": "shallow donor"}], "formation_energy_with_fermi_level_at_valence_band_top_eV": {"+1": -1.31, "0": 0.06}, "formation_energy_with_fermi_level_in_mid_gap_eV": -0.62, "growth_for_these_energies": {"chemical_potentials_from_elements_at_0_K_eV": {"Li": -1.95}, "in_equilibrium_with": ["the phases into which the crystal would decompose, in its place", "solid W₂N₃ from the Materials Project", "solid Li₅W₇N₁₂ from our own calculations"]}}, "structure": {"origin_choice": 2, "cell": {"a": 8.504}, "sites": [["W", "8a", 0.125, 0.125, 0.125], ["N", "16c", 0, 0, 0]], "relaxed_in": "r²SCAN", "starting_structure": "a calculated one from the Materials Project"}, "ground_state": {"method": "r²SCAN", "program": "our DFT code", "energy_above_hull_meV_per_atom": 166, "magnetic_order": "none"}, "notes_on_the_results": {"notes": ["Aligned by the mean electrostatic potential, HSE06's valence-band top lies 0.37 eV below r²SCAN's, and its conduction-band bottom 0.14 eV above r²SCAN's, whose gap is 0.87 eV with the supercell's settings. These values leave out spin–orbit coupling, which narrows the ground state's gap by 0.05 eV. Unless it is said below, a deep level stays put while those edges move, so its depth changes by that edge's shift.", "The level (+1/0) is shallow: no deeper state of its electron was found by a search that began in PBEsol, and a hydrogen-like model with a calculated band mass of 0.23 free-electron masses binds it by under 0.01 eV.", "At a charge of +1, it has 2 N at 2.08 to 2.15 Å.", "By these energies the crystal can't form from N₂ at 1000 K and 1 bar (−1.03 eV for N), so, of the growths that its competing phases allow, the one that needs the least of that gas is taken, whether or not it is the best. These energies put the crystal 163 meV per atom above its competing phases of other formulas, so it is taken as level with them, which narrows the chemical potentials' range or fixes them. From its element at 0 K, whatever else that would form, it costs 1.95 eV less.", "With the Fermi level less than 1.31 eV above the valence-band top its energy is below zero, so it would form until it had pushed the Fermi level back. No growth is in equilibrium with so unstable a crystal. Its own atoms' chemical potentials are on average 0.16 eV higher than those that are used, and one element's may be many times that, which would shift the formation energies, but not the levels.", "The remaining notes are on the crystal's structure and ground state.", "The crystal's relaxation moved far from the starting structure.", "The crystal's relaxation began in space group I-42d with 6 atoms in the primitive cell, and ended within 0.03 Å of the higher symmetry of space group Fd-3m.", "Another structure of this formula, one from the Materials Project in space group P6_3/mmc, lies 59 meV per atom below the crystal.", "At its size, the gap in r²SCAN is typically 20 to 40% too narrow, by our tests, and can be under half the real one."], "on_the_method": {"known_error": "This sort of defect wasn't checked systematically, but donors' levels deeper than 0.1 eV were 0.4 eV from measured ones on average, and anion vacancies' 0.6 eV; formation energies were 0.5 eV off for Schottky and Frenkel pairs, nearly all in halides, and a like calculation of neutral oxygen vacancies was 0.8 eV off."}}, "run_times": {"this_property": ["Our DFT code, r²SCAN single point (6 atoms, 6×6×6 k-mesh): 8 s on 4 vCPUs (AMD EPYC).", "Our DFT code, HSE06 single point with band energies (6 atoms, 5×5×5 k-mesh, bands at 1 k-point): 33 s on 16 vCPUs (AMD EPYC).", "Our DFT code, HSE06 single point (6 atoms, 5×5×5 k-mesh): 28 s on 16 vCPUs (AMD EPYC).", "Our DFT code, r²SCAN single point with band energies (6 atoms, 5×5×5 k-mesh, bands at 4 k-points): 5 s on 4 vCPUs (AMD EPYC).", "Our DFT code, r²SCAN DFPT Γ-point phonons, permittivity and Born charges with their ground state (6 atoms, 5×5×5 k-mesh, 8×8×8 k-mesh for the density and further k-points of its own for the field's response): 36 s on 16 vCPUs (AMD EPYC).", "pydefect, finite-size charge corrections, 6 runs: 2 to 3 s each on 4 vCPUs, summing to 13 s.", "Its runs, timed or not, include those on the perfect crystal, and any on an element, but not those behind its hull of competing phases."]}}